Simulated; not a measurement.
{"material": "amorphous Si₈₁B₁₉ oxynitride with 68% N", "nominal_atomic_percent": {"B": 7.85, "N": 39.92, "O": 18.79, "Si": 33.45}, "how_its_cells_were_made": "The learned potential PET-MAD-S 1.6 cooled 6 melts of about 100 atoms (starting temperature 3700 to 4400 K) at 100 to 120 K/ps, with its pressure corrected to DFT's, to 45% of their starting temperature, and then to 300 K in a few ps. VASP, in r²SCAN+rVV10 without spin, then relaxed each glass's atoms and volume at 0 K. Springs kept the hot anions from pairing. So fast a quench leaves more disorder than a real glass has, and the composition may really crystallise or unmix.", "caution": "Some of these results are doubtful; see the notes after them.", "cell": "Number 2 of 6. One cell's values scatter about the glass's.", "atoms_in_the_cell": {"B": 8, "N": 40, "O": 20, "Si": 34}, "structure": {"method": "A learned potential's quench, last relaxed in r²SCAN+rVV10 by our DFT code.", "cubic_cell_side_angstrom": 10.706, "positions_angstrom": {"B": [[3.76, 7.15, 4.83], [3.09, 6.49, 0.24], [3.92, 0.62, 3.53], [7.38, 7.15, 7.61], [6.07, 1.35, 6.63], [7.73, 9.6, 7.1], [10.21, 2.91, 10.09], [4.71, 4.83, 5.54]], "N": [[4.58, 10.12, 4.07], [4.36, 5.91, 10.52], [5.0, 4.21, 1.78], [6.97, 10.08, 8.31], [0.83, 3.35, 9.77], [3.16, 8.3, 5.52], [9.06, 7.68, 4.43], [4.48, 7.2, 3.52], [7.0, 6.75, 0.58], [9.17, 4.92, 5.03], [5.84, 1.85, 7.87], [5.14, 8.55, 10.05], [2.47, 3.89, 7.48], [2.34, 1.14, 8.82], [4.96, 0.48, 10.16], [3.29, 3.2, 10.32], [8.33, 5.58, 2.71], [9.74, 3.18, 3.13], [6.39, 7.17, 8.58], [1.09, 3.93, 4.79], [7.54, 3.8, 6.99], [1.5, 6.07, 6.89], [4.97, 4.31, 4.24], [4.92, 4.54, 6.96], [7.31, 8.28, 6.63], [2.91, 10.25, 0.48], [10.41, 3.59, 6.83], [1.84, 8.91, 7.92], [3.78, 5.93, 5.55], [2.52, 0.46, 3.96], [1.28, 3.6, 1.88], [6.09, 3.86, 9.62], [8.82, 10.06, 6.28], [7.93, 3.99, 0.94], [9.22, 1.9, 5.28], [7.11, 2.8, 3.37], [0.04, 10.15, 4.72], [6.41, 1.09, 5.41], [1.82, 5.78, 0.1], [9.02, 3.22, 9.31]], "O": [[2.92, 0.1, 6.45], [0.64, 8.28, 0.3], [8.34, 6.18, 7.38], [4.52, 1.73, 2.99], [9.76, 6.03, 0.43], [10.0, 2.24, 0.55], [0.3, 5.98, 3.26], [6.87, 6.18, 5.24], [0.04, 6.94, 8.95], [7.34, 1.51, 10.22], [0.39, 0.91, 2.38], [2.78, 5.39, 2.92], [3.07, 7.73, 0.88], [10.43, 8.03, 6.6], [0.38, 0.66, 7.13], [5.34, 9.39, 1.78], [3.62, 6.88, 8.03], [1.42, 9.19, 2.55], [6.72, 8.6, 3.88], [4.62, 9.22, 7.5]], "Si": [[5.24, 8.77, 3.26], [0.79, 7.44, 7.61], [5.98, 3.63, 7.88], [7.41, 7.72, 5.0], [10.1, 3.46, 4.9], [9.47, 6.13, 3.81], [1.79, 10.66, 7.62], [8.21, 5.78, 1.0], [10.0, 0.5, 5.91], [5.38, 3.11, 3.1], [1.93, 8.9, 1.04], [1.14, 4.45, 6.5], [1.36, 4.71, 3.26], [1.07, 10.55, 3.39], [2.21, 2.91, 8.81], [4.63, 9.71, 0.38], [1.78, 4.05, 0.32], [3.31, 0.9, 10.18], [8.27, 3.86, 2.59], [3.32, 8.29, 7.26], [3.28, 5.5, 7.17], [5.8, 6.95, 10.23], [7.55, 3.13, 10.28], [4.76, 4.26, 0.04], [9.81, 8.85, 5.39], [4.39, 5.45, 3.03], [6.34, 0.77, 9.17], [5.8, 8.78, 8.51], [0.35, 6.74, 10.52], [7.63, 1.89, 4.68], [0.02, 2.42, 2.0], [7.92, 5.26, 6.09], [3.23, 9.97, 5.08], [9.06, 3.56, 7.71]]}}, "density": {"method": "The volume that VASP's r²SCAN+rVV10 gave after the learned potential's quench.", "known_error": "It was 4% from the measured density (root mean square) in 45 oxide glasses and dense films.", "g_per_cm3": 2.6}, "thermal_conductivity": {"method": "Calculated by the harmonic theory of Allen and Feldman, in r²SCAN+rVV10 without spin, by our plane-wave PAW DFT code. That relaxed the cell's atoms again at its volume, to 0.003 eV/Å, and found its force constants by perturbation theory, at 500 eV and Γ. They were interpolated to 4×4×4 wavevectors, with the long-ranged forces of the Born charges. A mode's diffusivity sums its couplings to the others by the heat flux, and we gave that sum's delta function a Gaussian's standard deviation of 1.8 meV, which is four spacings of the lower half of the modes. The modes have Bose–Einstein statistics, and the structure is frozen at every temperature. Anharmonicity, the long free paths of sound waves, any electrons' heat and a film's interfaces are left out.", "known_error": "It usually reads low, and it failed its check on films. For about 55 bulk oxide glasses at room temperature, it gave a median 0.8 of the measured value, and 0.65 to 1.1 for eight in ten. About a quarter of those were measured as diffusivities, which we multiplied by our own heat capacities. For 19 oxide and nitride films the median was 0.8 too, but that range was 0.5 to 1.6, and it predicted the changes between one laboratory's films no better than assuming none. In–Zn and In–Ga–Zn oxides read 0.45 to 0.75, and no oxide of Hf or Zr could be checked. Other temperatures are nearly unchecked, and the cold values can be much lower still, as Si₃N₄'s was at 100 K.", "at_300_k_w_per_m_k": 1.14, "along_x_y_and_z_at_300_k_w_per_m_k": [1.11, 1.1, 1.21], "by_temperature_w_per_m_k": {"100 K": 0.448, "150 K": 0.699, "200 K": 0.889, "250 K": 1.03, "300 K": 1.14, "400 K": 1.29, "500 K": 1.38, "600 K": 1.44}}, "dielectric_response": {"method": "Perturbation theory in r²SCAN+rVV10 by our DFT code, on a shifted 2×2×2 mesh, with the ions' part from the harmonic modes at Γ. One soft mode can dominate that part in a cell.", "known_error": "These weren't themselves checked against measurements. In 356 oxide cells both constants were a median 2% above those of a method in VASP, whose static constant erred by about 25% against measured oxides. That one was 1.6 to 1.8 times too high for five of nine films with much La or Zr, and only 0.4 to 0.6 of the four highest measured constants, those of Nb₂O₅, SrTa₂O₆, LaLuO₃ and a bismuth borate.", "electronic_dielectric_constant": 3.3, "static_dielectric_constant": 6.71, "mean_born_charges_e": {"B": 2.06, "N": -2.24, "O": -1.89, "Si": 3.26}}, "notes_on_the_results": {"caution": ["In this cell, as last relaxed in r²SCAN+rVV10 by our DFT code, boron has only two neighbours within 2 Å at 1 of 8 sites. The learned potential's fast quench often leaves such atoms, which a real glass needn't have. In r²SCAN+rVV10, cells with them typically have a harmonic mode at 1,800 to 2,100 cm⁻¹, which cells without them lack."]}, "run_times": ["r²SCAN+rVV10 relaxation, perturbation theory with a field and Allen–Feldman sums in our DFT code (102 atoms): 340 s on 16 vCPUs (AMD EPYC)."]}